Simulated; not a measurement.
{"defect": "a vacancy of O", "place": "3.4 Å into the amorphous SiO₂ from interface 1, strained Si₀.₇₅Ge₀.₂₅(110) under nitrided SiO₂", "stack": "nitrided SiO₂ on strained Si₀.₇₅Ge₀.₂₅(110)", "series": ["the vacancy at site 192 in a stack of nitrided SiO₂ on Si(110), and in stacks of the same bonding, by the channel's share of Ge"], "model": "The clean cell has 235 atoms and is 10.9 × 11.5 Å in the plane. It repeats 19 Å of Si₀.₇₅Ge₀.₂₅ and 13 Å of amorphous SiO₂, with no vacuum. In the plane the Si₀.₇₅Ge₀.₂₅ has r²SCAN's lattice constant of Si (a = 5.444 Å). The alloy has its share of Ge in each plane, at random, but its atoms that bond to the film's anions are all Si, and so are those that bear H. Its band edges are those of a 16-atom cell, which in r²SCAN lay within 0.06 eV (about 10% of the gap) of the mean of six random 64-atom ones. The film is one small, fully bonded network of about 2.3 g/cm³, which stands in for the glass. It has five N atoms near interface 1 and three near interface 2, but its band edges and permittivity are taken as the pure oxide's. The channel's atoms with one, two and three bonds to O or N number 11, 0 and 0 at interface 1, and 10, 0 and 1 at interface 2. The cell has the bonds of a model of nitrided SiO₂ on Si(110). That is one of 48 networks that were annealed by switching bonds under a model of springs, with four H atoms on chosen sorts of site. The learned potential PET-MAD relaxed the lowest, and r²SCAN chose among eight for a low energy, a clean gap, a small field in the channel and a usual density. The cell was aged until 47 anneals and pushes with PET-MAD proposed nothing that r²SCAN put 0.01 eV lower. r²SCAN then relaxed its atoms and its period. A real interface has many local structures, and this is only one.", "method": "Plane-wave PAW DFT in our DFT code, with waves that fade out about a cutoff of 510 eV and end at 561, the one k-point (¼, ¼, ¼) and 0.01 eV of Gaussian smearing. The meta-GGA r²SCAN and the screened hybrid HSE06 each relaxed all the atoms, at a fixed lattice. The learned potential PET-MAD, which knows no charge, relaxed 48 starts near this site and proposed 12 forms. Rough neutral single points, and then the relaxed states' orbitals, suggested which charges could be stable with the Fermi level between about -1.6 and 2.5 eV on HSE06's scale below. No charge past ±4 was tried, nor past ±2 in a cell that differs from the clean one only by an O atom or an added H. r²SCAN relaxed the likeliest forms, and some that were built by rule, with the charge +2, +1 or 0. In each charge that it held, it also relaxed any new form among the lowest two that another learned potential found from those forms and 32 or more distortions. That search had two rounds, whose starts and forms are counted together, repeats included. The second had more and other distortions, and handed up to twice as many forms to r²SCAN. HSE06 relaxed the lowest of them and further starts, with the charge +2, +1 or 0. Each charge's lowest state was then solved again, in every functional, with a free spin and a search for lower electronic states. A charge counts only if it stays at the defect. Its periodic images are removed by this study's own solution of Komsa and Pasquarello's model, with a Gaussian charge and a fitted dipole between layers of calculated permittivity, lined up at the far atoms. As a check, HSE06 relaxed each state again in a cell of twice the area, without that search. A layer's band edges are calculated apart, in the same functional on a k-mesh, and lined up by the potential at its inner atoms. They are the bulk material's, and lack a thin layer's confinement, though a monolayer's are those of the lone sheet. A crystal's have r²SCAN's shift from spin–orbit coupling, which nothing else has, and a glass's lie in the tails of its bands. No energy has vibrations or temperature.", "known_errors": "Against 10 measured levels of dangling bonds at Si and SiC under SiO₂, HSE06 was 0.58 eV off on average (28% of the gap). That failed our check, as it did no better between like cases than predicting no change. On Si its +1/0 levels were on average 0.31 eV too low (28%), and its 0/−1 levels 0.13 eV too high (12%). On SiC those of a C adatom over a second-layer C, which may not be the measured centre, were 2.01 eV too high (62%). Against 46 measured levels of main-group defects in bulk crystals, placed in the middle of such stacks' channels, HSE06 gave a value for 43, and was 0.13 eV off on average (7% of the gap). That missed our marks, but beat predicting no change between like cases. Against 24 measured levels of transition metals placed likewise, HSE06 was 0.18 eV off on average (13% of the gap). That passed our check. Against 9 measured levels in insulators, which are less surely assigned, HSE06 gave a value for 7, and was 0.54 eV off on average (8% of the insulator's calculated gap), mostly too low. That missed our marks, but beat predicting no change between like cases. Against 36 measured valence offsets at insulators, HSE06 was 0.73 eV off on average (36% of their size), mostly too low. That missed our marks, but beat predicting no change between like cases. HSE06's isotropic hyperfine couplings were a median of 22% from 9 measured ones. That missed our marks, but beat predicting no change between like cases. A 4×4 k-mesh moved r²SCAN's formation energies of seven defects by up to 0.03 eV (about 1%) in a stack on Si that is 12 Å wide, and a Si vacancy's by 0.18 eV (about 5%) in one of 11 Å. The search for forms had one round unless the method says two, and it can miss a lower one, above all in a glass. After one round, a harder search put some charge over 0.1 eV lower in r²SCAN in 18 of 70 random defects, by 0.55 eV on average (19% of those formation energies) and up to 1.3. After two, a third round did so in 8 of 50 others, by 0.47 eV on average (23% of those formation energies) and up to 1.0. A state with fewer than two unpaired electrons had our DFT code's light search for lower electronic states, and its standard one lowered none of 180 such states. In 139 defects, VASP's r²SCAN levels on the same structures differed by 0.02 eV on average (0.8% of the first layer's HSE06 gap).", "notes": ["The defect may have further levels in its own layer's wider gap, since a charge whose orbital lies in the bands of Si₀.₇₅Ge₀.₂₅ can't be kept on it here.", "At a level outside the gap of Si₀.₇₅Ge₀.₂₅, one of the two charges would in time give its carrier to those bands. It stays at the defect here, since this thin cell's gap is wider or its own atoms hold it."], "conventions": "Edges, levels and orbitals count from each functional's own valence edge of Si₀.₇₅Ge₀.₂₅, where that layer comes nearest to the defect. A formation energy has the Fermi level there, and exchanges atoms with O₂ molecules. Atoms keep their numbers in the clean stack. The near atoms' places count from the defect's centre, with z across the layers. Each is at its periodic image nearest that, so a bond may cross the cell's edge. An IAO charge is an atom's charge in our DFT code's intrinsic atomic orbitals. A distortion includes any shift of whole layers against each other, which so small a cell can exaggerate.", "the_site_in_the_clean_stack_in_HSE06": {"atoms": [{"atom": "O192", "bonds_angstrom": ["Si 1.609", "Si 1.619"], "bond_angles_degrees": [141.3], "iao_charge": -0.9}], "distances_between_its_neighbours_angstrom": [3.04]}, "band_edges_eV": {"HSE06": {"Si₀.₇₅Ge₀.₂₅": {"valence": 0.0, "conduction": 0.9}, "amorphous SiO₂": {"valence": -3.81, "conduction": 3.66}}, "HISS": {"Si₀.₇₅Ge₀.₂₅": {"valence": 0.0, "conduction": 1.16}, "amorphous SiO₂": {"valence": -4.31, "conduction": 4.23}}, "TASK": {"Si₀.₇₅Ge₀.₂₅": {"valence": 0.0, "conduction": 0.82}, "amorphous SiO₂": {"valence": -3.59, "conduction": 4.9}}, "r²SCAN": {"Si₀.₇₅Ge₀.₂₅": {"valence": 0.0, "conduction": 0.55}, "amorphous SiO₂": {"valence": -3.22, "conduction": 3.15}}, "G₀W₀ from HSE06, in the bulk crystal, on HSE06's scale, with no like correction to the defect's levels": {"known_error": "G₀W₀'s edges aren't shown to be better than the hybrids'. It has no vertex terms or vibrations, its gap of Si is 1.41 eV, or 26% over the 1.12 measured at room temperature, and a start from r²SCAN made seven crystals' gaps 6 to 15% narrower.", "Si₀.₇₅Ge₀.₂₅": {"valence": -0.55, "conduction": 0.61}}}, "lowest held charges as the Fermi level rises through the gap of Si₀.₇₅Ge₀.₂₅": {"HSE06": ["0"], "HISS": ["0"], "TASK": ["0"], "r²SCAN": ["0"]}, "charge_transition_levels": [{"charges": "+2/+1", "eV": {"HSE06": -0.2, "HISS": -0.06, "TASK": -0.4, "r²SCAN": -0.5}, "against Si₀.₇₅Ge₀.₂₅": {"under the valence edge": ["HSE06", "HISS", "TASK", "r²SCAN"]}, "in_HSE06": {"both_charges_can_be_the_lowest": false, "mass_weighted_distortion_angstrom_root_u": 3.7, "from the edges of Si₀.₇₅Ge₀.₂₅, eV": {"over_valence": -0.2, "under_conduction": 1.09}, "from the edges of amorphous SiO₂, eV": {"over_valence": 3.62, "under_conduction": 3.86}, "eV in a cell of twice the area": -0.26}}, {"charges": "+2/0", "eV": {"HSE06": -0.97, "HISS": -0.81, "TASK": -1.23, "r²SCAN": -1.27}, "against Si₀.₇₅Ge₀.₂₅": {"under the valence edge": ["HSE06", "HISS", "TASK", "r²SCAN"]}, "in_HSE06": {"both_charges_can_be_the_lowest": true, "mass_weighted_distortion_angstrom_root_u": 12.7, "note": "The two charges differ in their bonds, so the distortion and any relaxation energy include that rebonding, which may have a barrier.", "from the edges of Si₀.₇₅Ge₀.₂₅, eV": {"over_valence": -0.97, "under_conduction": 1.86}, "from the edges of amorphous SiO₂, eV": {"over_valence": 2.84, "under_conduction": 4.63}, "eV in a cell of twice the area": -1.02}}, {"charges": "+1/0", "eV": {"HSE06": -1.74, "HISS": -1.56, "TASK": -2.05, "r²SCAN": -2.04}, "against Si₀.₇₅Ge₀.₂₅": {"under the valence edge": ["HSE06", "HISS", "TASK", "r²SCAN"]}, "in_HSE06": {"both_charges_can_be_the_lowest": false, "mass_weighted_distortion_angstrom_root_u": 12.0, "note": "The two charges differ in their bonds, so the distortion and any relaxation energy include that rebonding, which may have a barrier.", "from the edges of Si₀.₇₅Ge₀.₂₅, eV": {"over_valence": -1.74, "under_conduction": 2.64}, "from the edges of amorphous SiO₂, eV": {"over_valence": 2.07, "under_conduction": 5.4}, "eV in a cell of twice the area": -1.78}}], "U = E(q+1) + E(q−1) − 2E(q), in eV, by q": {"+1": {"HSE06": -1.54, "HISS": -1.5, "TASK": -1.66, "r²SCAN": -1.53}}, "charge_states": [{"charge": "+2", "formation_energy_eV": {"HSE06": 7.48, "HISS": 7.66, "r²SCAN": 8.21}, "in_HSE06": {"net_spin_moment_mu_B": 0, "atoms": [{"atom": "Si135", "bonds_angstrom": {"O168": 1.618, "O181": 1.65, "N124": 1.687, "O231": 1.778}, "bond_angles_degrees": [85.7, 108.1, 108.5, 111.1, 117.3, 121.7], "iao_charge": 1.7, "iao_charge_in_the_clean_stack": 1.73}, {"atom": "Si152", "bonds_angstrom": {"O226": 1.566, "O209": 1.572, "O217": 1.583}, "bond_angles_degrees": [113.6, 119.3, 126.9], "iao_charge": 1.9, "iao_charge_in_the_clean_stack": 1.84}], "distances_across_the_defect_angstrom": {"Si135–Si152": 4.21}, "new_bonds_angstrom": {"Si135–O231": 1.78}, "largest_move_of_a_host_atom_angstrom": {"within 5 Å": 1.19, "beyond": 0.28}, "included_correction_for_periodic_images_eV": 0.36, "near_atoms_angstrom": {"O181": [0.23, 1.77, -0.5], "Si135": [0.02, 1.1, -1.99], "Si152": [1.23, 0.23, 1.94], "O205": [-2.31, -0.53, -0.61], "O168": [0.85, -0.2, -2.46], "O209": [1.92, -1.09, 1.44], "O226": [-0.15, 0.14, 2.68], "O225": [-1.48, -2.64, 0.71], "O217": [2.11, 1.53, 1.72], "N124": [-1.55, 1.08, -2.62], "Si163": [-2.8, -1.88, 0.14], "Si154": [-2.9, 0.44, -1.77], "Si157": [1.05, 3.16, -1.01], "O193": [3.54, 0.26, -0.02], "Si155": [3.45, -1.19, 0.74], "O231": [0.86, 2.54, -2.62], "Si151": [3.27, 1.78, 0.51], "Si166": [-0.53, -0.68, 4.11]}}, "change of HSE06's formation energy in a cell of twice the area, eV": 0.11}, {"charge": "+1", "formation_energy_eV": {"HSE06": 7.29, "HISS": 7.6, "r²SCAN": 7.7}, "in_HSE06": {"net_spin_moment_mu_B": 1, "atoms": [{"atom": "Si135", "bonds_angstrom": {"O168": 1.624, "O181": 1.632, "N124": 1.692, "O231": 1.795}, "bond_angles_degrees": [85.4, 105.6, 109.1, 109.7, 115.1, 127.0], "iao_charge": 1.69, "iao_charge_in_the_clean_stack": 1.73}, {"atom": "Si152", "bonds_angstrom": {"O226": 1.631, "O209": 1.643, "O217": 1.68}, "bond_angles_degrees": [104.0, 112.2, 115.4], "iao_charge": 1.39, "iao_charge_in_the_clean_stack": 1.84}], "distances_across_the_defect_angstrom": {"Si135–Si152": 3.81}, "new_bonds_angstrom": {"Si135–O231": 1.8}, "largest_move_of_a_host_atom_angstrom": {"within 5 Å": 1.14, "beyond": 0.33}, "hirshfeld_spins": {"Si152": 0.62}, "hyperfine_couplings_MHz": [{"atom": "Si152", "isotope": "Si-29", "isotropic": -1208.8, "principal_values": [-1320.9, -1152.9, -1152.7]}, {"atom": "O226", "isotope": "O-17", "isotropic": -111.8, "principal_values": [-128.1, -104.2, -103.1]}, {"atom": "O209", "isotope": "O-17", "isotropic": -59.7, "principal_values": [-85.1, -47.4, -46.6]}, {"atom": "O217", "isotope": "O-17", "isotropic": -55.3, "principal_values": [-78.1, -44.4, -43.5]}], "localised_orbitals": [{"eV": -0.99, "spin": "up", "filling": 1.0, "share_on_the_near_atoms": 0.83, "largest_shares": {"Si152": 0.49, "O209": 0.09, "O217": 0.07}}], "included_correction_for_periodic_images_eV": 0.04, "near_atoms_angstrom": {"Si152": [0.97, 0.14, 1.54], "O181": [0.11, 1.94, -0.56], "Si135": [-0.01, 1.16, -1.99], "O205": [-2.3, -0.51, -0.64], "O168": [0.83, -0.15, -2.47], "O226": [-0.2, 0.06, 2.67], "O209": [1.99, -1.15, 1.6], "O217": [2.0, 1.47, 1.65], "O225": [-1.45, -2.61, 0.69], "N124": [-1.56, 1.12, -2.66], "Si163": [-2.77, -1.85, 0.14], "Si154": [-2.91, 0.47, -1.78], "Si157": [1.06, 3.21, -1.04], "O193": [3.55, 0.22, 0.01], "Si151": [3.18, 1.73, 0.54], "Si155": [3.42, -1.21, 0.84], "O231": [0.88, 2.57, -2.67], "Si166": [-0.51, -0.7, 4.07]}}, "change of HSE06's formation energy in a cell of twice the area, eV": 0.05}, {"charge": "0", "formation_energy_eV": {"HSE06": 5.54, "HISS": 6.04, "r²SCAN": 5.67}, "in_HSE06": {"net_spin_moment_mu_B": 0, "atoms": [{"atom": "Si135", "bonds_angstrom": {"O181": 1.634, "O168": 1.677, "N124": 1.777, "Si152": 2.497}, "bond_angles_degrees": [91.3, 97.3, 99.9, 106.5, 118.8, 143.9], "iao_charge": 1.25, "iao_charge_in_the_clean_stack": 1.73}, {"atom": "Si152", "bonds_angstrom": {"O209": 1.638, "O226": 1.649, "O217": 1.678, "Si135": 2.497}, "bond_angles_degrees": [100.7, 102.9, 108.1, 109.6, 112.5, 121.5], "iao_charge": 1.44, "iao_charge_in_the_clean_stack": 1.84}], "distances_across_the_defect_angstrom": {"Si135–Si152": 2.5}, "new_bonds_angstrom": {"Si135–Si152": 2.5}, "largest_move_of_a_host_atom_angstrom": {"within 5 Å": 0.35, "beyond": 0.15}, "included_correction_for_periodic_images_eV": 0.0, "near_atoms_angstrom": {"Si152": [0.73, 0.13, 1.09], "Si135": [-0.04, 0.58, -1.25], "O226": [-0.35, -0.06, 2.32], "O209": [1.74, -1.16, 1.09], "O181": [0.3, 2.17, -1.09], "O168": [0.93, -0.35, -2.25], "O217": [1.77, 1.43, 1.33], "O205": [-2.64, -0.54, -0.34], "N124": [-1.47, 0.76, -2.28], "O225": [-1.67, -2.67, 0.77], "Si154": [-2.99, 0.4, -1.61], "Si155": [3.32, -1.14, 0.71], "O193": [3.59, 0.3, -0.04], "Si163": [-3.03, -1.99, 0.21], "Si151": [3.13, 1.8, 0.46], "Si157": [1.31, 3.39, -1.36], "Si166": [-0.55, -0.72, 3.81]}}, "change of HSE06's formation energy in a cell of twice the area, eV": 0.02}], "to_add_to_HSE06's_formation_energies_eV": {"with O from amorphous SiO₂ that is in equilibrium with the element Si": -4.29}, "agreement_of_the_functionals": {"formation_energies_of_one_sign": "3 of 3"}, "run_times": ["r²SCAN relaxation in our DFT code, 10 runs (234 to 235 atoms): 61 to 612 s each on 16 vCPUs (AMD EPYC, Intel Xeon, Intel Xeon 6975P-C).", "search of the defect's forms with the learned potential PET-MAD, 2 runs (234 atoms): 256 to 442 s each on 16 vCPUs (AMD EPYC, Intel Xeon).", "r²SCAN single point with a search for lower states in our DFT code, 4 runs (234 to 235 atoms): 123 to 385 s each on 16 vCPUs (AMD EPYC, Intel Xeon).", "r²SCAN rough single points on the proposed forms in our DFT code, 4 runs (234 atoms): 49 to 212 s each on 16 vCPUs (AMD EPYC, Intel Xeon, Intel Xeon 6975P-C).", "relaxations with a learned potential, and not DFT, 6 runs (234 atoms): 6 to 14 s each on one shared H100.", "HSE06 relaxation in our DFT code, 4 runs (234 to 235 atoms): 268 to 703 s each on 16 vCPUs (AMD EPYC, Intel Xeon).", "HSE06 single point with a search for lower states in our DFT code (235 atoms): 37 s on one H200.", "HSE06 single point with a search for lower states in our DFT code, 3 runs (234 atoms): 705 to 1,764 s each on 32 vCPUs (AMD EPYC, Intel Xeon).", "HISS single point with a search for lower states in our DFT code, 3 runs (234 atoms): 548 to 873 s each on 32 vCPUs (AMD EPYC, AMD EPYC 9755).", "HISS single point with a search for lower states in our DFT code (235 atoms): 57 s on one H200.", "TASK single point with a search for lower states in our DFT code, 4 runs (234 to 235 atoms): 108 to 252 s each on 16 vCPUs (AMD EPYC, AMD EPYC 9755).", "HSE06 relaxation in our DFT code (470 atoms): 32 s on one H200.", "HSE06 relaxation in our DFT code, 3 runs (469 atoms): 38 to 77 s each on one H100."]}